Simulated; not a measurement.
{"formula": "BaS2", "space_group": "C2/c", "property": "band gap under pressure", "method": {"name": "r²SCAN+rVV10, from cells of slightly less and more volume with the shape and atoms relaxed, at 0 K", "program": "dft", "known_error": "In our tests of r²SCAN on nine mostly stiff crystals without moments, the gap's dE/d ln V was on average 1.0 eV from the measured one and its dE/dP 7 meV per GPa, though a soft crystal's error per GPa can be many times that."}, "notes": ["The remaining notes are on the crystal's structure and ground state.", "The gap in r²SCAN+rVV10 is typically 20 to 30% too narrow, by our tests."], "caution": "Some of these results are doubtful; see the notes after them.", "structure": {"cell": {"a": 9.302, "b": 4.739, "c": 9.03, "beta": 118.32}, "sites": [["Ba", "4e", 0, 0.1437, 0.25], ["S", "8f", 0.1612, 0.353, 0.0221]], "relaxed_in": "r²SCAN+rVV10", "starting_structure": "a measured one from the Crystallography Open Database"}, "values": {"gap_slope_with_pressure_meV_per_GPa": -5.7, "gap_slope_with_log_volume_eV": 0.23, "least_direct_gap_slope_with_log_volume_eV": 0.34, "hydrostatic_bulk_modulus_GPa": 39.9}, "ground_state": {"method": "r²SCAN+rVV10", "program": "dft", "energy_above_hull_meV_per_atom": 6, "band_gap_eV": 1.92, "magnetic_order": "none"}, "notes_on_the_results": {"notes": ["With 2% less and more volume (steps of 0.02 in ln V), and the shape and atoms relaxed, the pressure changes by +0.83 and −0.76 GPa, which is a bulk modulus of 39.9 GPa. Each 1% of volume changes a by 0.28%, b by 0.45% and c by 0.26%, and the angles too.", "The r²SCAN+rVV10 gap changes by −3 meV when squeezed and by +6 meV when stretched, so dE/d ln V is 0.23 eV and dE/dP is −5.7 meV per GPa. The two sides differ, so that slope is rough.", "The least direct gap changes by −5 meV when squeezed and by +8 meV when stretched, so its dE/d ln V is 0.34 eV and its dE/dP is −8.5 meV per GPa.", "A slope of under 1 eV in the volume is within the method's error, so even its sign is unsure.", "The remaining notes are on the crystal's structure and ground state.", "Learned potentials relaxed some other structures of this formula and put them higher, and DFT didn't calculate them, so one may still be lower."]}, "run_times": {"this_property": ["r²SCAN+rVV10 relaxation in a fixed cell, 9 runs (6 atoms, 240 k-points): from 5 s (1 step) to 10 s (4 steps) on 16 vCPUs, summing to 60 s.", "r²SCAN+rVV10 single point with band energies, 3 runs (6 atoms, 64 k-points, bands at 55 k-points): 7 to 8 s each on 4 vCPUs (AMD EPYC), summing to 22 s.", "Together these used 17 vCPU-minutes."]}}